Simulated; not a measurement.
{"formula": "Bi2Cu5B4O14", "space_group": "P-1", "property": "electronic permittivity and Born charges", "method": {"name": "HSE06 perturbation theory, with the ions held, on the structure from r²SCAN, in its magnetic order and averaged over that order's domains", "program": "dft", "known_error": "In our tests of HSE06 on 15 magnetic insulators, beside four in which it gave no value or didn't finish, the electronic permittivity was typically 6% from the measured one, and no crystal's mean error was much over 10%, except in two compounds of Eu, whose values were 20 and 51% too high."}, "notes": ["The indices and the reflectance, at normal incidence, hold well below the gap and above the vibrations, and the polarisability is by Clausius and Mossotti's relation. A single permittivity is a mean over directions, and the single index and the reflectance follow from the mean electronic permittivity. The principal indices are listed lowest first, and the birefringence is their spread.", "Tensors have x along a and y in the plane of a and b, and a Born tensor is that of the atom at its site's listed position, with a row for each direction of the field. An element's sites are numbered in the structure's order.", "The structure's stability wasn't tested in HSE06.", "The values leave out spin–orbit coupling.", "The remaining notes are on the crystal's structure and ground state.", "r²SCAN binds monovalent Cu in oxides too weakly against divalent Cu and the metal, by about 0.1 eV for each Cu atom in our test against measurement. So it makes Cu₂O unstable against CuO and Cu, though the real one is stable.", "r²SCAN can choose the wrong magnetic order, or give one to a crystal that really has none."], "caution": "Some of these results are doubtful; see the notes after them.", "structure": {"cell": {"a": 3.525, "b": 9.123, "c": 10.129, "alpha": 68.03, "beta": 81.93, "gamma": 83.18}, "sites": [["Bi", "2i", 0.0104, 0.3551, 0.3275], ["Cu", "1a", 0, 0, 0], ["Cu", "1e", 0.5, 0.5, 0], ["Cu", "1f", 0.5, 0, 0.5], ["Cu", "2i", 0.4494, 0.8216, 0.8475], ["B", "2i", 0.0124, 0.8663, 0.3087], ["B", "2i", 0.3672, 0.7053, 0.1683], ["O", "2i", 0.0663, 0.1273, 0.5585], ["O", "2i", 0.1023, 0.0116, 0.8086], ["O", "2i", 0.1454, 0.3431, 0.118], ["O", "2i", 0.215, 0.7298, 0.294], ["O", "2i", 0.3874, 0.8276, 0.0399], ["O", "2i", 0.4426, 0.8031, 0.6648], ["O", "2i", 0.4905, 0.5534, 0.178]], "relaxed_in": "r²SCAN", "starting_structure": "a calculated one from the Open Quantum Materials Database"}, "values": {"electronic_permittivity": 3.74, "refractive_index": 1.93, "principal_refractive_indices": [1.832, 1.953, 2.008], "birefringence": 0.176, "reflectance_below_the_gap": 0.101, "electronic_polarisability_Å3_per_formula_unit": 34.0, "electronic_permittivity_tensor": [[3.59, -0.21, -0.1], [-0.21, 3.66, -0.17], [-0.1, -0.17, 3.95]], "born_charges_e": [{"site": "Bi", "mean": 3.85, "tensor": [[4.66, -0.11, -0.21], [0.08, 2.91, -0.9], [-0.06, -0.86, 3.98]]}, {"site": "Cu1", "mean": 1.96, "tensor": [[1.71, -0.25, 0.09], [-0.47, 2.07, 0.18], [0.08, 0.18, 2.11]]}, {"site": "Cu2", "mean": 1.9, "tensor": [[1.73, 0.16, -0.24], [0.29, 1.47, -0.25], [-0.41, -0.17, 2.5]]}, {"site": "Cu3", "mean": 2.01, "tensor": [[1.72, -0.17, -0.39], [-0.32, 2.2, -0.51], [-0.21, -0.69, 2.11]]}, {"site": "Cu4", "mean": 1.81, "tensor": [[1.64, -0.33, 0.17], [-0.41, 2.02, 0.27], [0.12, 0.29, 1.78]]}, {"site": "B1", "mean": 2.45, "tensor": [[1.08, -0.62, 0.14], [-0.75, 2.6, 0.13], [0.11, 0.71, 3.66]]}, {"site": "B2", "mean": 2.37, "tensor": [[0.8, -0.58, -0.27], [-0.58, 3.68, 0.13], [-0.27, -0.38, 2.64]]}, {"site": "O1", "mean": -2.01, "tensor": [[-1.25, 0.22, 0.12], [0.29, -1.54, -0.22], [0, -0.13, -3.25]]}, {"site": "O2", "mean": -1.8, "tensor": [[-1.17, 0.33, -0.3], [0.51, -1.8, 0.46], [-0.36, 0.32, -2.43]]}, {"site": "O3", "mean": -1.8, "tensor": [[-1.9, 0.18, 0.31], [0.06, -1.38, 0.17], [0.42, -0.1, -2.12]]}, {"site": "O4", "mean": -1.86, "tensor": [[-0.92, 0.64, 0.32], [0.66, -2.7, -0.88], [0.36, -0.87, -1.95]]}, {"site": "O5", "mean": -1.74, "tensor": [[-1.02, 0.21, -0.03], [0.25, -1.91, 0.37], [-0.04, 0.41, -2.29]]}, {"site": "O6", "mean": -2.07, "tensor": [[-2.73, -0.2, 0.02], [-0.15, -1.78, 0.19], [0.02, 0.59, -1.71]]}, {"site": "O7", "mean": -2.13, "tensor": [[-1.77, 0.39, 0], [0.26, -2.95, 0.57], [-0.04, 0.37, -1.68]]}]}, "ground_state": {"method": "r²SCAN", "program": "dft", "energy_above_hull_meV_per_atom": 28, "magnetic_order": "ferrimagnetic"}, "notes_on_the_results": {"notes": ["Where the gap without exact exchange is narrow or closed, as it is here, HSE06's electronic permittivity can be far off. In our test on PbS, as HSE06 relaxed it, it was 24% too low.", "The remaining notes are on the crystal's structure and ground state.", "The crystal's relaxation began in space group P1 with 25 atoms in the primitive cell, and ended within 0.03 Å of the higher symmetry of space group P-1.", "Without a U, the gap in r²SCAN of a compound with moments on an open d shell can be several times too narrow."]}, "run_times": {"this_property": ["HSE06 single point (25 atoms, 16 k-points, spin-polarised): 1.8 min on 16 vCPUs (Intel Xeon).", "HSE06 DFPT permittivity and Born charges with their ground state (25 atoms, 16 k-points, further k-points of its own for the field's response, spin-polarised): 8.3 min on 32 vCPUs (Intel Xeon).", "Together these used 4.9 vCPU-hours."]}}